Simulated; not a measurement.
{"formula": "CoCr4Te8", "space_group": "P-3m1", "property": "orbital make-up of the electronic states", "method": {"name": "r²SCAN, with Löwdin's projections of the states", "program": "our DFT code", "known_error": "In our tests on 61 crystals, our DFT code and VASP agreed within 0.05 eV on a centre and 1 point on a share nine times in ten, but another choice of orbitals often changes a share by 10 to 60% of itself, and typically moves a centre by 0.1 eV, or by 0.3 for an early metal's d and 0.7 for a metal's p."}, "notes": ["Our DFT code projects the states on free atoms' orbitals, made orthogonal by Löwdin's method, and our own script averages over energy, so counts and shares are approximate.", "A shell's centre is the mean energy of the middle 80% of its filled states, over all its element's atoms, and its marks are the means around their 10% and 90% points. Its count includes its share of the bonds, so a formally empty shell has one too.", "Energies are from the Fermi level, and states are counted down to −12 eV, or −17 for Cr 3d, Te 5s and Te 5p. A shell may have gaps between its marks, so its centre is a mean and needn't be a level. Weight in a distant band can pull a mark far out, and the centre too.", "Densities of states are of both spins, and are converged to about 5%, except beside narrow peaks and in dips. Those at the Fermi level are averaged over about 0.1 eV, so beside a steep edge they take in its tail.", "The rest of the states lies in shells that aren't named, such as most elements' outer s, or in no orbital, as between the atoms. Most metals' empty p shells aren't projected on, so their neighbours' counts and shares take in part of that weight.", "These states are calculated without spin–orbit coupling, which would split Te 5p.", "The remaining notes are on the crystal's structure and ground state.", "r²SCAN can give a metal moments that are too large, or that the real one lacks, and can choose the wrong order."], "structure": {"cell": {"a": 7.936, "c": 5.998}, "sites": [["Co", "1a", 0, 0, 0], ["Cr", "1b", 0, 0, 0.5], ["Cr", "3e", 0.5, 0, 0], ["Te", "2d", "1/3", "2/3", 0.2487], ["Te", "6i", 0.162, 0.838, 0.7643]], "relaxed_in": "r²SCAN", "starting_structure": "a calculated one, made by putting other elements into a structure from the Materials Project or the Crystallography Open Database and relaxing it with the learned potential PET-OMat"}, "values": {"filled_shells": {"Co 3d": {"electrons_per_atom": 7.9, "centre_eV": -1.55, "lower_mark_eV": -3.4, "upper_mark_eV": -0.6}, "Cr 3d": {"electrons_per_atom": 4.9, "centre_eV": -2.17, "lower_mark_eV": -4.3, "upper_mark_eV": -0.9}, "Te 5s": {"electrons_per_atom": 1.8, "centre_eV": -11.26, "lower_mark_eV": -12.3, "upper_mark_eV": -8.5}, "Te 5p": {"electrons_per_atom": 4.4, "centre_eV": -2.91, "lower_mark_eV": -5.0, "upper_mark_eV": -0.8}}, "states_at_the_fermi_level_per_eV_per_atom": 0.33, "mean_states_per_eV_per_atom_in_ranges_from_the_fermi_level": {"−1.5 to 0 eV": 0.85, "−0.3 to 0 eV": 0.41, "0 to 0.3 eV": 0.32, "0 to 1.5 eV": 0.39}, "shares_at_the_fermi_level_percent": {"Te 5p": 64, "Cr 3d": 26, "Co 3d": 4, "Te 5s": 3, "the rest": 3}, "states_at_the_fermi_level_per_eV_per_atom_of_its_element": {"Co 3d": 0.18, "Cr 3d": 0.27, "Te 5s": 0.015, "Te 5p": 0.34}}, "ground_state": {"method": "r²SCAN", "program": "our DFT code", "energy_above_hull_meV_per_atom": 38, "magnetic_order": "ferromagnetic"}, "notes_on_the_results": {"notes": ["Within 1.5 eV of the Fermi level the density of states, per eV and atom and averaged over about 0.1 eV, is highest (1.47) at the lower end of that range. Within 1.5 eV of the Fermi level it is lowest (0.15) at +0.60 eV."]}, "run_times": {"this_property": ["Our DFT code, r²SCAN single point with density of states (13 atoms, 150 k-points, 1,100-point k-mesh for the density of states, spin-polarised): 78 s on 16 vCPUs (AMD EPYC)."]}}